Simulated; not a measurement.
{"formula": "BaAu5", "space_group": "P6/mmm", "property": "surface energy and work function", "of": {"face": "(1 0 -1 0)", "terminations": ["half a plane of Au, with 2 Au at 0.84 Å beneath it as cut", "half a plane of Au, with BaAu at 1.68 Å beneath it as cut"]}, "method": {"name": "r²SCAN on a slab", "program": "dft", "known_error": "In our r²SCAN tests, work functions were 0.2 eV too low on average and up to 0.7 (37 faces of 16 crystals), and five elements' mean surface energies within 21% of measurement; compounds' are untested."}, "notes": ["The surface stress is rough: in our test on one face of a metal, it went from 0.8 to 1.9 N/m with the mesh and the thickness.", "The cut leaves half of one plane on each side, and a face that ends in a whole plane can have very different values.", "The cut breaks 24.6 Au–Au (2.82 to 3.37 Å) and 24.6 Ba–Au (3.37 to 3.69 Å) bonds per nm², for the two new faces together.", "The slab's two sides differ, so its energy and stress are their means, and any pair of numbers is in the order of the terminations.", "The slab is bare and stoichiometric. A learned potential (PET-OMat) chose its cut and starting positions, from which r²SCAN relaxed it, with its middle held. A reconstruction may have been missed, and no other thickness was tried.", "The values leave out spin–orbit coupling."], "values": {"mean_surface_energy_J_per_m2": 0.77, "work_function_eV": [4.83, 3.48], "mean_tensile_surface_stress_averaged_over_directions_N_per_m": 0.8, "outer_atoms_move_out_from_slab_middle_A": [{"Au": -0.28}, {"Au": -0.43}]}, "structure": {"cell": {"a": 5.829, "c": 4.538}, "sites": [["Ba", "1a", 0, 0, 0], ["Au", "2c", "1/3", "2/3", 0], ["Au", "3g", 0.5, 0, 0.5]], "relaxed_in": "r²SCAN", "starting_structure": "a measured one from the Crystallography Open Database", "slab": {"atoms": 36, "thickness_A": 15.1, "surface_cell": {"a": 7.39, "b": 7.39, "gamma": 75.8}}}, "ground_state": {"method": "r²SCAN", "program": "dft", "energy_above_hull_meV_per_atom": 0, "magnetic_order": "none"}, "notes_on_the_results": {"notes": ["Another cut of this face gives 0.76 J/m², as the mean of its two sides.", "Another cut of this face gives 0.83 J/m²."]}, "run_times": {"this_property": ["The learned potential PET-OMat, first guess at the structure, which DFT may not use (6 atoms): 8 s on 4 vCPUs (Intel Xeon).", "The learned potential PET-OMat, screening and relaxations of candidate slabs, 4 runs (at most 112 atoms): from 40 s (1 face) to 4.1 min (12 faces) on 16 vCPUs, summing to 6.5 min.", "r²SCAN relaxation in a fixed cell, 7 runs (cell with vacuum): from 42 s (24 atoms, 49 k-points, 4 steps) to 4.4 min (60 atoms, 15 k-points, 4 steps) on 16 vCPUs (Intel Xeon), summing to 16 min.", "r²SCAN single point, 11 runs: from 14 s (24 atoms, 100 k-points, cell with vacuum) to 5.5 min (48 atoms, 60 k-points, cell with vacuum) on 16 vCPUs, summing to 17 min.", "r²SCAN single point, 3 runs (6 atoms): from 28 s (1,500 k-points) to 1.7 min (1,728 k-points) on 4 vCPUs (Intel Xeon), summing to 3.7 min.", "Together these used 11 vCPU-hours.", "These runs were for 7 cuts of its faces together."]}}